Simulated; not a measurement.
{"formula": "RbAs2S4", "space_group": "P-1", "property": "relaxed structure and formation energy", "method": {"name": "r²SCAN+rVV10", "program": "dft"}, "notes": ["A learned potential took the relaxation's first steps, and DFT finished it. No distortion of lower symmetry was looked for, except any that an order of spins or orbitals brings, so the crystal may be unstable against one.", "The hull is built from a list of measured and predicted phases of these elements, in the same method. Most of those were relaxed by a learned potential and then loosely by DFT, which in a few left the potential's cell as it was.", "A label such as As1 counts that element's sites, in the structure's order.", "The formation energy is relative to bcc Rb, grey As and orthorhombic S₈.", "Our list of phases has no other structure of this formula, so none was compared.", "The gap in r²SCAN+rVV10 is typically 20 to 30% too narrow, by our tests."], "structure": {"cell": {"a": 6.223, "b": 6.363, "c": 9.134, "alpha": 88.96, "beta": 98.71, "gamma": 103.21}, "sites": [["Rb", "2i", 0.1536, 0.3123, 0.4235], ["As", "2i", 0.1747, 0.3504, 0.9432], ["As", "2i", 0.4113, 0.8929, 0.1872], ["S", "2i", 0.0705, 0.8105, 0.2644], ["S", "2i", 0.1551, 0.6925, 0.9055], ["S", "2i", 0.4248, 0.9148, 0.5855], ["S", "2i", 0.4723, 0.4124, 0.7684]], "relaxed_in": "r²SCAN+rVV10", "before_relaxation": {"source": "a guess, made by putting other elements into another crystal's structure, and relaxing or resizing it with learned potentials", "space_group": "P-1", "cell": {"a": 6.277, "b": 6.811, "c": 9.302, "alpha": 90.06, "beta": 97.64, "gamma": 103.7}, "sites": [["Rb", "2i", 0.1427, 0.2832, 0.4036], ["As", "2i", 0.1767, 0.3706, 0.9238], ["As", "2i", 0.4158, 0.8681, 0.1978], ["S", "2i", 0.0798, 0.7747, 0.2766], ["S", "2i", 0.1743, 0.6917, 0.9128], ["S", "2i", 0.4275, 0.9285, 0.5881], ["S", "2i", 0.457, 0.4106, 0.7546]]}}, "values": {"formation_energy_eV_per_atom": -0.513, "energy_above_hull_meV_per_atom": 4, "cohesive_energy_eV_per_atom": 3.26, "band_gap_eV": 1.85, "gap_is_direct": false, "least_direct_gap_eV": 2.17, "density_g_per_cm3": 3.47, "volume_Å3_per_atom": 24.86, "magnetic_order": "none", "dimensions_of_bonding": 3, "is_polar": false, "nearest_neighbours_Å": {"S–S": 2.1, "As–S": 2.23, "Rb–S": 3.28}, "neighbours": {"Rb": "10 S (9 at 3.28 to 3.58 and 1 at 4.03 Å) and 1 Rb at 3.79 Å [1 more S at 4.72 Å]", "As1": "4 S at 2.23 to 2.61 Å", "As2": "3 S (1 at 2.23, 1 at 2.28 and 1 at 2.39 Å) [AsS₃ trigonal pyramid]", "S1": "2 As at 2.28 and 2.33 Å (104° apart) and 3 Rb (1 at 3.36, 1 at 3.43 and 1 at 3.58 Å)", "S2": "2 As at 2.23 and 2.61 Å (92° apart) and 1 Rb at 3.31 Å", "S3": "1 S at 2.10 Å, 1 As at 2.39 Å (S–S–As 108°) and 4 Rb (3 at 3.28 to 3.55 and 1 at 4.03 Å)", "S4": "2 As at 2.23 and 2.58 Å (98° apart) and 2 Rb at 3.29 and 3.44 Å"}, "shortest_distances_of_other_pairs_Å": {"Rb–As": 4.19}, "lowest_mixture_of_other_formulas": [{"formula": "Rb2As4S7", "space_group": "Pc", "share_of_atoms": 0.464, "formation_energy_eV_per_atom": -0.55, "structure_is_by_analogy": true}, {"formula": "RbAsS3", "space_group": "P2_1", "share_of_atoms": 0.357, "formation_energy_eV_per_atom": -0.645, "structure_is_by_analogy": true}, {"formula": "As2S3", "space_group": "P2_1/c", "share_of_atoms": 0.179, "formation_energy_eV_per_atom": -0.172, "structure_is_from": "the Materials Project"}], "energy_above_that_mixture_meV_per_atom": 4}, "notes_on_the_results": {"notes": ["Through its 4 S, As1 shares an edge with 1 As, and corners with 2 As (As–S–As 98 to 104°). Through its 3 S, As2 shares corners with 2 As (As–S–As 98 to 104°). That count leaves out Rb.", "No moments survive from a start with parallel spins.", "The band gap is indirect, from the zone-boundary point k = (0, 0, 0.5) to the zone-boundary point k = (0.5, −0.5, 0). The least direct gap lies at a point near k = (0.29, −0.51, 0.42). Here k is in the reciprocal axes of the conventional cell."], "on_the_method": {"known_error": "On compounds with a large volume per atom in our tests, it missed measured formation enthalpies by 0.06 eV per atom and volumes by 1.7% on average. Its competing phases and elements may have used any of our builds. Put on one zero, their energies agreed within 0.13 meV per atom in nine of ten, but about one magnetic run in fifty ended in another state."}}, "run_times": {"relaxation_and_ground_state": ["The learned potential PET-MAD, first guess at the structure, which DFT may not use (14 atoms): 11 s on 4 vCPUs (AMD EPYC).", "r²SCAN+rVV10 single point, 2 runs (14 atoms): 7 s (30 k-points, spin-polarised) and 8 s (120 k-points) on 16 vCPUs.", "r²SCAN+rVV10 relaxation, 2 runs (14 atoms): 16 s (32 k-points, 7 steps) and 18 s (30 k-points, 16 steps) on 16 vCPUs (AMD EPYC).", "r²SCAN+rVV10 single point with band energies, 3 runs (14 atoms, 32 k-points): from 8 s (bands at 45 k-points) to 12 s (bands at 88 k-points) on 16 vCPUs, summing to 32 s.", "Together these used 22 vCPU-minutes."]}}